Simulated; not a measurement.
{"material": "amorphous Nb₀.₈Y₀.₂O₂.₃ on monolayer WSe₂", "family": "amorphous insulators on monolayer channels", "design": {"channel": "WSe2", "host": "Nb", "guest": "Y", "share": 0.2, "nitrogen": 0}, "what": "one periodic stack of amorphous Nb₀.₈Y₀.₂O₂.₃ and monolayer WSe₂, with two interfaces", "formula": "Nb29W12Y7H8O87Se24", "method": "A stack is periodic, with one perfect trigonal prismatic sheet of 12 formula units between the two faces of a film of the insulator. The film was melted and quenched alone by the learned potential PET-MAD, with every mass set to 25 u, and four hydrogens on each face, which extra anions balance (two H₂O in an oxide). Restraints kept it within 21 Å, the anions apart, and each hydrogen on an anion near its face. That potential, with D3's dispersion, laid the sheet on the film and set the stack's height. Then r²SCAN+rVV10 relaxed its atoms for up to about eight steps at Γ, and r²SCAN at one other k-point lined up the sheet and the film's middle by the potentials at their atoms. The insulator's edges are medians over 6 cells of the glass alone, which PET-MAD quenched and r²SCAN relaxed. They are from PBE0 with 1/ε∞ of exact exchange, in one snapshot of PET-MAD's zero-point and 300 K vibrations. The sheet is cut from the 2H crystal, as r²SCAN+rVV10 relaxes that. Its edges are the free sheet's in HSE06, each moved as spin–orbit coupling moves r²SCAN's. The code is our DFT code, but for the crystal, the spin–orbit shifts and the glass's ε∞, which are VASP's.", "check_against_measurements": {"summary": "This method failed its check, against 20 barriers for holes by photoemission on MoS₂ and WS₂ of one or more layers. A change of insulator was 1.31 eV off (root mean square), where 0.5 was allowed and predicting no change gives 1.28. The values were 1.0 eV off, and the worst, one each of TiO₂ and ZnO, 2.5 eV. Three changes of channel on silica were 0.95 eV off, against 0.57. Six conduction edges by internal photoemission were from 0.4 eV too low to 1.4 eV too high. These figures are from before hydrogen was tethered to the anions in the melt. The channel's gap, which the barrier for electrons subtracts, is unchecked, as are the density, the permittivity and the bonds.", "properties": {}}, "caveats": ["The barriers rest on the dipoles of the film's faces, which the potential and the assumed amount of hydrogen set, and the standard errors leave that out. The potential feels no long-range field, and nothing keeps a film unpolarised. So a stack's barriers are for the film's middle, between faces whose own can differ by 2 eV. An insulator that is grown on a sheet may meet it quite differently, and its screening of the sheet's gap isn't included.", "A stack has a gap if r²SCAN gives it over 0.3 eV at its one k-point. The others are averaged in, and the mean is unsound if they are the majority.", "By our own rule, a cell is partly crystallised if its cations' strongest Bragg peak is over half a perfect crystal's. Glassy ones have 0.15 to 0.4 of it, and some lie between.", "The hybrid's gaps of these glasses can miss those of real films by about 2 eV either way. Silica's is 9.9 eV against a measured 8.9 (Afanas'ev and Stesmans, 2000).", "The quick quench leaves defects in some films, such as molecules of water, or silicon with under four anions."], "this_stack": {"electron_barrier_ev": -0.191, "hole_barrier_ev": 3.731, "r2scan_gap_at_one_k_point_ev": 1.301}, "mean_of_all_stacks": {"electron_barrier_ev": -0.048, "hole_barrier_ev": 3.588, "percent_with_a_gap": 100.0}, "partly_crystallised": false, "strongest_bragg_peak_of_the_cations": 0.223, "closest_pair_across_without_hydrogen": {"atoms": "Se–O", "angstrom": 3.05}, "hydrogens_on_no_anion": 0, "oxygens_with_two_or_more_hydrogens": 0, "quench_ps": 15.0, "structure_from_learned_potential": {"lattice_angstrom": [[11.424, 0.0, 0.0], [-5.712, 9.894, 0.0], [0.0, 0.0, 26.253]], "sites_fractional": [["W", 0.1774, 0.6627, 0.058], ["Se", 0.8448, 0.33, 0.9944], ["Se", 0.8437, 0.3297, 0.1208], ["W", 0.3433, 0.9955, 0.0577], ["Se", 0.0113, 0.6632, 0.9944], ["Se", 0.0109, 0.6627, 0.1215], ["W", 0.1778, 0.1623, 0.0586], ["Se", 0.8433, 0.8279, 0.9945], ["Se", 0.8438, 0.8288, 0.1217], ["W", 0.3446, 0.4963, 0.0585], ["Se", 0.0092, 0.1616, 0.9963], ["Se", 0.0092, 0.162, 0.121], ["W", 0.51, 0.8283, 0.0578], ["Se", 0.1782, 0.496, 0.9949], ["Se", 0.1775, 0.4964, 0.1216], ["W", 0.5113, 0.3301, 0.058], ["Se", 0.1768, 0.9963, 0.9947], ["Se", 0.1775, 0.9956, 0.1215], ["W", 0.6774, 0.6624, 0.0583], ["Se", 0.3444, 0.3295, 0.9955], ["Se", 0.3444, 0.3292, 0.1217], ["W", 0.8417, 0.9932, 0.058], ["Se", 0.511, 0.662, 0.995], ["Se", 0.5108, 0.6629, 0.1218], ["W", 0.6778, 0.1625, 0.0575], ["Se", 0.3437, 0.8289, 0.9944], ["Se", 0.344, 0.8296, 0.1213], ["W", 0.8445, 0.4968, 0.0578], ["Se", 0.5106, 0.1628, 0.9945], ["Se", 0.5114, 0.1628, 0.1202], ["W", 0.0103, 0.8289, 0.0581], ["Se", 0.6775, 0.4963, 0.9945], ["Se", 0.6777, 0.4958, 0.1216], ["W", 0.0108, 0.3307, 0.0582], ["Se", 0.6765, 0.9947, 0.9943], ["Se", 0.6763, 0.995, 0.1206], ["O", 0.5366, 0.6613, 0.2939], ["O", 0.6462, 0.8782, 0.4826], ["O", 0.1888, 0.1375, 0.7944], ["O", 0.2541, 0.8558, 0.7347], ["O", 0.6723, 0.9172, 0.3509], ["O", 0.4987, 0.2535, 0.3903], ["O", 0.998, 0.366, 0.7039], ["O", 0.6993, 0.1554, 0.2146], ["Nb", 0.8914, 0.9119, 0.6648], ["Nb", 0.175, 0.4824, 0.6905], ["Nb", 0.1641, 0.2698, 0.8224], ["O", 0.4303, 0.9009, 0.6648], ["O", 0.1297, 0.6647, 0.3829], ["Y", 0.1631, 0.7968, 0.6542], ["O", 0.0818, 0.4973, 0.2519], ["Nb", 0.4577, 0.1454, 0.6108], ["O", 0.8954, 0.9589, 0.4363], ["O", 0.8521, 0.2391, 0.5931], ["O", 0.443, 0.2776, 0.718], ["O", 0.3502, 0.8937, 0.4309], ["Nb", 0.0737, 0.336, 0.2788], ["Nb", 0.5586, 0.0888, 0.2639], ["O", 0.0261, 0.7564, 0.7817], ["O", 0.7301, 0.457, 0.4174], ["Y", 0.4796, 0.4754, 0.6873], ["Y", 0.2544, 0.0677, 0.7307], ["O", 0.6383, 0.487, 0.3348], ["O", 0.5383, 0.1157, 0.4586], ["O", 0.2288, 0.6118, 0.8433], ["O", 0.1454, 0.46, 0.3383], ["O", 0.8849, 0.7829, 0.5063], ["Nb", 0.0415, 0.1161, 0.4667], ["O", 0.0375, 0.4986, 0.5365], ["O", 0.9952, 0.0123, 0.5964], ["Nb", 0.7814, 0.5855, 0.6409], ["O", 0.199, 0.0607, 0.257], ["Y", 0.2549, 0.5793, 0.5644], ["O", 0.2981, 0.7075, 0.4949], ["O", 0.4427, 0.2791, 0.5761], ["O", 0.2608, 0.3838, 0.699], ["O", 0.1336, 0.8237, 0.5727], ["O", 0.7626, 0.268, 0.3888], ["O", 0.0032, 0.5378, 0.785], ["Nb", 0.7476, 0.3973, 0.3449], ["O", 0.9434, 0.1123, 0.6667], ["O", 0.9974, 0.2197, 0.4165], ["O", 0.7147, 0.8941, 0.6262], ["Nb", 0.1188, 0.9466, 0.3096], ["O", 0.213, 0.2263, 0.4368], ["O", 0.6938, 0.4797, 0.702], ["Nb", 0.1886, 0.3484, 0.3911], ["O", 0.0079, 0.1835, 0.5265], ["O", 0.1971, 0.8137, 0.8551], ["O", 0.5765, 0.8467, 0.7188], ["O", 0.1682, 0.2942, 0.229], ["O", 0.1178, 0.0225, 0.5053], ["Nb", 0.9913, 0.1977, 0.5996], ["O", 0.4864, 0.0201, 0.3383], ["O", 0.6438, 0.6535, 0.4177], ["O", 0.7408, 0.7255, 0.688], ["O", 0.609, 0.2306, 0.6557], ["O", 0.9607, 0.9413, 0.3234], ["O", 0.6576, 0.1108, 0.7339], ["O", 0.9498, 0.6377, 0.6911], ["O", 0.7389, 0.3746, 0.773], ["Nb", 0.02, 0.884, 0.5528], ["O", 0.8903, 0.7677, 0.614], ["Nb", 0.1686, 0.7154, 0.7916], ["O", 0.8403, 0.9437, 0.7392], ["O", 0.2986, 0.0386, 0.6471], ["O", 0.5099, 0.6035, 0.7532], ["O", 0.4496, 0.7917, 0.575], ["Nb", 0.6982, 0.7658, 0.7611], ["Nb", 0.6015, 0.2599, 0.7282], ["O", 0.5443, 0.9143, 0.2624], ["Nb", 0.7265, 0.7778, 0.4713], ["O", 0.3083, 0.7246, 0.3012], ["O", 0.9142, 0.509, 0.3213], ["O", 0.1862, 0.6172, 0.6404], ["Y", 0.8847, 0.0687, 0.3545], ["O", 0.6495, 0.2632, 0.2952], ["O", 0.6296, 0.6452, 0.5211], ["Nb", 0.5118, 0.4569, 0.539], ["O", 0.4916, 0.0534, 0.5637], ["Nb", 0.1249, 0.6266, 0.3083], ["O", 0.714, 0.3953, 0.5179], ["Nb", 0.4734, 0.9339, 0.7362], ["O", 0.7717, 0.6611, 0.7859], ["Nb", 0.6935, 0.2893, 0.4543], ["Nb", 0.8643, 0.383, 0.5498], ["O", 0.4468, 0.6139, 0.8769], ["Y", 0.4793, 0.9152, 0.5032], ["Nb", 0.5132, 0.7988, 0.3201], ["Nb", 0.8747, 0.5799, 0.757], ["O", 0.209, 0.4907, 0.435], ["O", 0.4364, 0.6229, 0.6479], ["O", 0.5024, 0.4034, 0.4709], ["O", 0.1175, 0.232, 0.3309], ["O", 0.0938, 0.775, 0.2903], ["O", 0.3815, 0.4298, 0.3761], ["O", 0.4044, 0.8169, 0.7951], ["O", 0.4105, 0.0728, 0.2322], ["O", 0.6096, 0.5199, 0.6111], ["O", 0.3629, 0.4681, 0.5458], ["O", 0.9962, 0.233, 0.803], ["O", 0.4255, 0.7252, 0.3876], ["O", 0.1346, 0.3631, 0.611], ["O", 0.1743, 0.2614, 0.8944], ["O", 0.2385, 0.0145, 0.3674], ["O", 0.2486, 0.6043, 0.7475], ["O", 0.05, 0.9262, 0.6892], ["Nb", 0.2697, 0.6797, 0.4239], ["Y", 0.8699, 0.1632, 0.7363], ["Nb", 0.4126, 0.0594, 0.393], ["O", 0.8967, 0.2035, 0.2859], ["O", 0.6092, 0.7866, 0.8166], ["Nb", 0.5311, 0.8076, 0.6386], ["O", 0.8212, 0.2647, 0.4892], ["O", 0.4502, 0.0898, 0.7592], ["O", 0.8436, 0.4899, 0.605], ["O", 0.3053, 0.4389, 0.8071], ["Nb", 0.4116, 0.6431, 0.8078], ["Nb", 0.5491, 0.4599, 0.399], ["H", 0.5822, 0.611, 0.3017], ["H", 0.7863, 0.1823, 0.2309], ["H", 0.187, 0.221, 0.2356], ["H", 0.317, 0.0705, 0.2406], ["H", 0.1045, 0.211, 0.9194], ["H", 0.3742, 0.5316, 0.8912], ["H", 0.2479, 0.6591, 0.8754], ["H", 0.14, 0.8533, 0.8573]]}, "structure_after_r2scan": {"lattice_angstrom": [[11.424, 0.0, 0.0], [-5.712, 9.894, 0.0], [0.0, 0.0, 26.253]], "sites_fractional": [["W", 0.1985, 0.6457, 0.0581], ["Se", 0.8655, 0.3126, 0.9942], ["Se", 0.865, 0.3121, 0.1216], ["W", 0.3641, 0.978, 0.0575], ["Se", 0.0315, 0.6456, 0.9946], ["Se", 0.0315, 0.6454, 0.1218], ["W", 0.1992, 0.1452, 0.0584], ["Se", 0.8639, 0.8107, 0.9945], ["Se", 0.8647, 0.8116, 0.1222], ["W", 0.3646, 0.4782, 0.0586], ["Se", 0.0297, 0.1438, 0.9963], ["Se", 0.0302, 0.1441, 0.1214], ["W", 0.531, 0.8119, 0.0581], ["Se", 0.199, 0.4795, 0.9946], ["Se", 0.1983, 0.4795, 0.1221], ["W", 0.5314, 0.3124, 0.0579], ["Se", 0.1975, 0.9787, 0.9942], ["Se", 0.1987, 0.9784, 0.1218], ["W", 0.6983, 0.6449, 0.0585], ["Se", 0.3651, 0.3124, 0.9946], ["Se", 0.3652, 0.3115, 0.1222], ["W", 0.8621, 0.976, 0.0582], ["Se", 0.5318, 0.6449, 0.9951], ["Se", 0.5313, 0.6455, 0.1221], ["W", 0.699, 0.1452, 0.0576], ["Se", 0.3646, 0.8113, 0.9941], ["Se", 0.3647, 0.8126, 0.1218], ["W", 0.8647, 0.4785, 0.0581], ["Se", 0.5317, 0.1455, 0.9941], ["Se", 0.5316, 0.145, 0.1202], ["W", 0.0314, 0.8124, 0.0582], ["Se", 0.6983, 0.479, 0.9945], ["Se", 0.6979, 0.4778, 0.1219], ["W", 0.0318, 0.3135, 0.0583], ["Se", 0.6971, 0.9774, 0.9941], ["Se", 0.6973, 0.9784, 0.1218], ["O", 0.5346, 0.6676, 0.2984], ["O", 0.6351, 0.8798, 0.4818], ["O", 0.1923, 0.1463, 0.7944], ["O", 0.2512, 0.8573, 0.7307], ["O", 0.6672, 0.9237, 0.3538], ["O", 0.4879, 0.256, 0.3918], ["O", 0.9919, 0.3739, 0.7041], ["O", 0.6887, 0.1517, 0.215], ["Nb", 0.888, 0.9171, 0.6648], ["Nb", 0.1687, 0.4889, 0.6902], ["Nb", 0.1636, 0.2758, 0.8227], ["O", 0.4429, 0.9221, 0.6622], ["O", 0.1211, 0.6694, 0.3823], ["Y", 0.1375, 0.7979, 0.6523], ["O", 0.0776, 0.504, 0.2516], ["Nb", 0.4476, 0.1495, 0.6118], ["O", 0.8883, 0.9629, 0.4393], ["O", 0.846, 0.2398, 0.5932], ["O", 0.436, 0.2779, 0.715], ["O", 0.336, 0.899, 0.4321], ["Nb", 0.0695, 0.3421, 0.2776], ["Nb", 0.5478, 0.0893, 0.2632], ["O", 0.0236, 0.7631, 0.7803], ["O", 0.7238, 0.4522, 0.4172], ["Y", 0.4695, 0.4776, 0.6863], ["Y", 0.2504, 0.0696, 0.7314], ["O", 0.6328, 0.4902, 0.3365], ["O", 0.5403, 0.1155, 0.4561], ["O", 0.2239, 0.6197, 0.8428], ["O", 0.1394, 0.4646, 0.3378], ["O", 0.8748, 0.7848, 0.5076], ["Nb", 0.0378, 0.1218, 0.4673], ["O", 0.029, 0.5064, 0.5379], ["O", 0.9873, 0.0143, 0.596], ["Nb", 0.7732, 0.5886, 0.6413], ["O", 0.1844, 0.0646, 0.256], ["Y", 0.2479, 0.5903, 0.5658], ["O", 0.2873, 0.7117, 0.4953], ["O", 0.4348, 0.2892, 0.5808], ["O", 0.2517, 0.3876, 0.6989], ["O", 0.1306, 0.8282, 0.5692], ["O", 0.7609, 0.2678, 0.3861], ["O", 0.0003, 0.5451, 0.7855], ["Nb", 0.7407, 0.3983, 0.3438], ["O", 0.9426, 0.1194, 0.6671], ["O", 0.9927, 0.2249, 0.4168], ["O", 0.7133, 0.8989, 0.6257], ["Nb", 0.1093, 0.9508, 0.3083], ["O", 0.2074, 0.2309, 0.4366], ["O", 0.6837, 0.4835, 0.7017], ["Nb", 0.1809, 0.3538, 0.3906], ["O", 0.0103, 0.1923, 0.5278], ["O", 0.2051, 0.8329, 0.8503], ["O", 0.5712, 0.85, 0.718], ["O", 0.164, 0.2983, 0.2294], ["O", 0.1128, 0.0262, 0.5046], ["Nb", 0.989, 0.2044, 0.6001], ["O", 0.4787, 0.0229, 0.3385], ["O", 0.6393, 0.6535, 0.4187], ["O", 0.7398, 0.7315, 0.6875], ["O", 0.6047, 0.2347, 0.6546], ["O", 0.9527, 0.9455, 0.3251], ["O", 0.6541, 0.1164, 0.7327], ["O", 0.9406, 0.6359, 0.6913], ["O", 0.7371, 0.3788, 0.7711], ["Nb", 0.0143, 0.8877, 0.5517], ["O", 0.9016, 0.7726, 0.6171], ["Nb", 0.1671, 0.7227, 0.79], ["O", 0.832, 0.9482, 0.7381], ["O", 0.2869, 0.0392, 0.6466], ["O", 0.5053, 0.6094, 0.7521], ["O", 0.4455, 0.7995, 0.5752], ["Nb", 0.6916, 0.7699, 0.7606], ["Nb", 0.5966, 0.2643, 0.7269], ["O", 0.5374, 0.9161, 0.2643], ["Nb", 0.7184, 0.7825, 0.4708], ["O", 0.3027, 0.7297, 0.3034], ["O", 0.907, 0.5102, 0.3208], ["O", 0.1787, 0.6275, 0.6418], ["Y", 0.8798, 0.077, 0.3538], ["O", 0.6365, 0.2628, 0.2955], ["O", 0.62, 0.651, 0.5216], ["Nb", 0.5015, 0.4648, 0.5405], ["O", 0.4764, 0.0615, 0.5615], ["Nb", 0.1195, 0.6332, 0.3071], ["O", 0.708, 0.3903, 0.5161], ["Nb", 0.4702, 0.9405, 0.7346], ["O", 0.7672, 0.6663, 0.7854], ["Nb", 0.6965, 0.2873, 0.4526], ["Nb", 0.8571, 0.3842, 0.5501], ["O", 0.4369, 0.6202, 0.8769], ["Y", 0.4692, 0.919, 0.5031], ["Nb", 0.5092, 0.8055, 0.3227], ["Nb", 0.8701, 0.585, 0.7577], ["O", 0.1998, 0.4956, 0.4345], ["O", 0.4262, 0.6295, 0.6487], ["O", 0.4965, 0.4105, 0.473], ["O", 0.1128, 0.2381, 0.3308], ["O", 0.0867, 0.7789, 0.2894], ["O", 0.3756, 0.435, 0.3777], ["O", 0.401, 0.8228, 0.7933], ["O", 0.3975, 0.0699, 0.2317], ["O", 0.6042, 0.5335, 0.6108], ["O", 0.3525, 0.4756, 0.5471], ["O", 0.9949, 0.2351, 0.8026], ["O", 0.4192, 0.7352, 0.3903], ["O", 0.1283, 0.373, 0.6123], ["O", 0.1775, 0.2728, 0.8938], ["O", 0.2321, 0.0192, 0.365], ["O", 0.2423, 0.6084, 0.748], ["O", 0.0451, 0.9338, 0.692], ["Nb", 0.2591, 0.6843, 0.4242], ["Y", 0.8674, 0.1699, 0.7368], ["Nb", 0.4031, 0.0614, 0.3927], ["O", 0.8929, 0.2093, 0.2857], ["O", 0.6038, 0.7905, 0.816], ["Nb", 0.5293, 0.8151, 0.6383], ["O", 0.8272, 0.2699, 0.4885], ["O", 0.4467, 0.0943, 0.7593], ["O", 0.8283, 0.488, 0.6045], ["O", 0.3003, 0.4463, 0.8054], ["Nb", 0.4053, 0.6473, 0.8078], ["Nb", 0.5404, 0.4582, 0.4003], ["H", 0.5834, 0.6205, 0.3068], ["H", 0.7773, 0.1792, 0.2298], ["H", 0.1777, 0.2207, 0.2342], ["H", 0.3087, 0.0722, 0.239], ["H", 0.1127, 0.2219, 0.9207], ["H", 0.3655, 0.5421, 0.8942], ["H", 0.2414, 0.6627, 0.8759], ["H", 0.1389, 0.8601, 0.8568]]}, "definitions": "The barrier for holes is the channel's valence edge less the insulator's, and that for electrons is the insulator's conduction edge less the channel's. By our own rule, the glass's valence edge passes over one filled level for every 20 anions, which in oxides usually puts it 0.2 to 0.7 eV under the highest, and with nitrogen can put it further. Its conduction edge passes over up to as many empty levels that are spread over fewer than ten atoms.", "run_times": ["r²SCAN and HSE06 on the channel in our DFT code, 2 runs (3 to 12 atoms): 24 to 45 s each on 16 vCPUs (AMD EPYC, Intel Xeon).", "melt, quench and vibrations of the glass with PET-MAD, 6 runs (99 atoms): 2,454 to 2,585 s each on 4 vCPUs (AMD EPYC).", "r²SCAN relaxation of the glass in our DFT code, 6 runs (99 atoms): 217 to 1,347 s each on 16 vCPUs (AMD EPYC, Intel Xeon).", "levels of the glass in our DFT code, once with HSE06 and twice with dielectric-dependent PBE0, 6 runs (99 atoms): 314 to 1,065 s each on 16 vCPUs (AMD EPYC, Intel Xeon).", "melt and quench of the film with PET-MAD, 16 runs (131 atoms): 2,088 to 4,476 s each on 4 vCPUs (AMD EPYC).", "relaxation of the sheet on the film with PET-MAD and D3, 16 runs (167 atoms): 264 to 765 s each on 4 vCPUs (AMD EPYC, Intel Xeon).", "r²SCAN+rVV10 relaxation of the stack in our DFT code, 16 runs (167 atoms): 78 to 166 s each on 16 vCPUs (AMD EPYC)."]}